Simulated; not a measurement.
{"material": "amorphous SiO₂/largely crystalline HfO₂ with an oxide layer of 50% Tl and 50% Y", "family": "dipole layers between amorphous silica and largely crystalline hafnia", "design": {"dopant": "Y", "codopant": "Tl", "share": 50}, "added_cations_1e14_per_cm2": {"Tl": 3.63, "Y": 3.63}, "method": "Learned potentials made this structure. NEP89 quenched the two films, and PET-MAD relaxed them, and then, with every mass set to 25 u, melted the middle of the stack at 5000 K, held it at 3200 K for 4.5 ps, cooled it to 1400 K in 9 ps and then to 100 K, and relaxed it. r²SCAN at 500 eV (PAW, Γ point, dipole correction) then relaxed it for up to 12 steps, towards 0.12 eV/Å. Atoms tagged 0 stayed where the potentials put them, and those tagged 2 moved as one body. The undoped stacks' and crystalline oxides' values were calculated beforehand in the DFT code, with the same PAW files. A threshold shift is the vacuum step of a blank, which is the same stack with a layer of HfO₂, less this stack's.", "check_against_measurements": "This method missed its check: for six elements, differences between mean shifts were 0.32 V off, where 0.25 was allowed and predicting no change gives 0.44. That supports a large change's direction, and not its size. The other quantities are unchecked. No measured shift was compared for Tl. Measured with Y alone, in other stacks: −0.14 V for 0.1 nm of its oxide, and −0.22 V for 0.7 nm (Zheng et al., IEEE Transactions on Electron Devices, 2022).", "limits": "There is no silicon channel, gate metal or fixed charge, and the layer was put at the interface by hand. The potentials have no explicit long-range electrostatics. PET-MAD's energies favour large dipoles more than r²SCAN's do, so it probably exaggerates differences between layers. The slab's free faces can set its gap. The melt's height is fixed by an assumed volume for each oxide, which the added thickness mostly repeats.", "note": "This is one small glass. Its step scatters from glass to glass by 0.6 to 1.2 V, depending on the layer, so only the mean of many is a prediction. A state's shares are as the DFT code divides it among the atoms, and another division would give other shares.", "zero_of_the_shifts": "The blank only adds HfO₂ to HfO₂, which should shift nothing, yet its vacuum step lies 0.26 ± 0.05 V from that of the stack with no layer, for an unknown cause. So the zero of these shifts is unsure by about that much, and those from the blank were mostly more negative than the measured ones.", "threshold_shift_of_all_cells_V": {"mean": -0.823, "standard_error": 0.08, "cells": 124, "mean_from_the_stack_with_no_layer": -0.56}, "r2SCAN": {"vacuum_step_hafnia_less_silica_eV": -1.111, "slab_gap_eV": 3.578, "highest_filled_state_shares": {"Si": 0.02, "O": 0.6, "Hf": 0.02, "Y": 0.01, "Tl": 0.36}, "lowest_empty_state_shares": {"Si": 0.01, "O": 0.33, "Hf": 0.03, "Y": 0.04, "Tl": 0.59}, "threshold_shift_V": -0.668, "largest_force_left_eV_per_angstrom": 0.101, "dopants": {"Tl": {"effective_coordination_number": 2.61, "oxygen_bond_angstrom": 2.546, "share_of_its_oxygens_on_Si": 0.5, "share_of_its_oxygens_on_Hf": 0.5}, "Y": {"effective_coordination_number": 4.76, "oxygen_bond_angstrom": 2.237, "share_of_its_oxygens_on_Si": 0.57, "share_of_its_oxygens_on_Hf": 0.43}}, "Si_O_Si_bridges": 42, "oxygens_on_one_Si": 12, "O_O_bonds": 0}, "structure_from_the_learned_potentials": {"cell_angstrom": [10.5, 10.5, 29.0], "elements": "Si O O Si O O O O O O O O O O Si O O O O Si O Si O Si O O O Si O O Si O Si Si O O O O O Si O O Si Si Si Si Si O O O O O O Si Si O O O Si Si Si Si O O O O O O Si Si O O O O O Hf O O Hf Hf O O O Hf Hf O Hf O Hf O O Hf O O O O O O O O O O Hf Hf O Hf O Hf Hf Hf O O Hf O O O O O O O O Hf O O O O O O Hf O O Hf O Hf Hf O Hf O Hf Hf Hf O O O Y Y O O O O O O Tl Y O Tl O Y Tl Tl", "tags": "0110000011001011011111110101001001100110111010111110011011000011000001101222211212122212221112222212212111211111211122111211212112221111222121221111111111111111", "positions_angstrom": [[5.218, 5.362, 7.88], [1.392, 6.181, 11.465], [8.643, 3.592, 9.276], [4.324, 3.213, 5.991], [1.137, 1.319, 5.807], [6.629, 0.207, 6.009], [0.399, 10.289, 7.961], [4.559, 6.758, 7.321], [2.799, 2.922, 10.081], [1.84, 1.427, 12.066], [2.836, 3.386, 5.349], [2.194, 7.564, 6.537], [0.701, 8.232, 9.975], [7.838, 1.337, 8.126], [1.427, 2.982, 9.232], [9.584, 6.12, 9.961], [4.456, 1.588, 6.12], [9.02, 9.414, 9.545], [5.98, 7.142, 11.625], [0.264, 1.632, 11.558], [5.613, 5.657, 9.408], [4.342, 9.892, 9.31], [3.373, 0.348, 10.173], [5.75, 2.986, 11.592], [0.028, 6.51, 5.388], [10.049, 0.139, 11.794], [10.154, 7.907, 7.542], [0.107, 7.019, 10.905], [5.563, 3.87, 5.115], [4.366, 4.037, 7.414], [10.488, 2.437, 18.115], [4.326, 9.26, 6.168], [7.028, 4.199, 5.817], [9.664, 4.83, 8.983], [9.692, 7.239, 12.222], [3.38, 8.829, 8.533], [7.637, 2.713, 6.025], [5.44, 9.243, 10.275], [4.398, 2.081, 11.929], [1.472, 2.885, 6.085], [5.089, 4.526, 11.59], [7.622, 9.37, 11.761], [6.054, 8.768, 11.702], [0.607, 7.782, 6.219], [1.902, 6.404, 13.029], [0.201, 0.11, 6.34], [8.715, 10.221, 10.913], [7.532, 5.076, 11.371], [10.07, 2.864, 12.303], [6.481, 2.906, 13.018], [5.358, 9.39, 12.987], [1.792, 2.91, 7.677], [9.182, 0.542, 6.028], [6.123, 5.679, 10.953], [7.752, 2.246, 9.467], [9.522, 5.233, 7.438], [6.291, 2.69, 10.082], [0.458, 1.855, 9.924], [10.381, 8.952, 8.774], [7.81, 1.194, 6.525], [5.103, 0.162, 6.561], [3.623, 8.076, 7.107], [0.665, 4.378, 9.358], [8.179, 1.218, 10.629], [5.194, 0.178, 8.169], [0.514, 9.245, 5.504], [6.644, 5.122, 7.112], [0.252, 3.848, 5.612], [9.777, 5.136, 5.851], [3.102, 1.66, 11.06], [1.548, 2.284, 18.764], [8.309, 4.967, 5.129], [8.647, 5.863, 14.564], [5.448, 8.41, 22.06], [5.449, 5.691, 21.876], [1.951, 6.945, 23.458], [1.95, 5.692, 21.876], [7.402, 6.772, 19.748], [8.83, 5.039, 19.599], [5.446, 1.69, 23.449], [7.147, 9.619, 20.188], [3.696, 0.397, 23.814], [5.371, 9.401, 18.266], [7.197, 9.528, 22.346], [0.198, 4.283, 22.364], [1.945, 3.165, 22.067], [3.479, 8.481, 18.376], [7.195, 2.837, 23.884], [8.945, 1.69, 23.452], [8.948, 3.168, 22.071], [4.742, 1.676, 17.977], [3.54, 3.096, 18.733], [9.008, 9.07, 18.514], [7.197, 8.092, 23.88], [1.941, 0.442, 21.863], [8.952, 5.696, 21.882], [8.945, 0.443, 21.863], [1.95, 8.412, 22.06], [1.527, 7.613, 18.877], [0.196, 2.837, 23.885], [5.446, 0.439, 21.862], [7.086, 4.273, 20.251], [3.698, 4.28, 22.356], [1.999, 0.485, 19.774], [0.283, 5.049, 20.151], [5.628, 5.66, 19.702], [3.7, 8.094, 23.879], [2.064, 5.921, 19.765], [7.528, 6.086, 16.172], [4.266, 5.661, 16.78], [0.243, 10.106, 20.257], [5.092, 4.349, 18.162], [5.449, 6.944, 23.459], [3.423, 7.447, 16.663], [5.907, 6.656, 17.764], [10.469, 9.54, 15.69], [7.195, 0.395, 23.819], [3.701, 5.648, 23.831], [2.455, 4.938, 17.998], [7.741, 7.982, 16.47], [0.799, 5.541, 13.948], [3.699, 9.528, 22.342], [8.553, 5.301, 17.666], [9.981, 0.891, 18.004], [7.199, 5.649, 23.836], [3.964, 6.937, 19.603], [8.949, 8.415, 22.068], [3.594, 9.706, 20.155], [8.82, 0.307, 19.67], [5.448, 3.164, 22.064], [0.206, 5.649, 23.839], [1.945, 1.69, 23.451], [7.174, 1.405, 19.217], [5.383, 0.552, 19.595], [7.105, 8.275, 18.43], [0.142, 3.207, 16.714], [0.2, 9.53, 22.344], [0.193, 0.395, 23.819], [8.951, 6.947, 23.464], [0.263, 8.824, 17.502], [7.198, 4.282, 22.361], [3.67, 1.734, 20.194], [3.696, 2.838, 23.88], [0.203, 8.093, 23.878], [1.073, 5.057, 16.128], [4.596, 4.38, 13.844], [3.222, 4.418, 15.568], [0.235, 7.063, 16.501], [2.039, 9.933, 17.974], [3.41, 5.959, 13.207], [3.684, 4.477, 20.271], [5.746, 5.413, 15.375], [6.88, 0.492, 14.05], [9.214, 4.909, 12.655], [9.435, 3.072, 19.157], [6.98, 2.622, 17.17], [1.633, 7.927, 13.541], [10.119, 7.753, 14.442], [0.549, 1.232, 14.908], [3.356, 9.355, 14.5]]}, "structure_after_r2SCAN": {"cell_angstrom": [10.5, 10.5, 29.0], "elements": "Si O O Si O O O O O O O O O O Si O O O O Si O Si O Si O O O Si O O Si O Si Si O O O O O Si O O Si Si Si Si Si O O O O O O Si Si O O O Si Si Si Si O O O O O O Si Si O O O O O Hf O O Hf Hf O O O Hf Hf O Hf O Hf O O Hf O O O O O O O O O O Hf Hf O Hf O Hf Hf Hf O O Hf O O O O O O O O Hf O O O O O O Hf O O Hf O Hf Hf O Hf O Hf Hf Hf O O O Y Y O O O O O O Tl Y O Tl O Y Tl Tl", "tags": "0110000011001011011111110101001001100110111010111110011011000011000001101222211212122212221112222212212111211111211122111211212112221111222121221111111111111111", "positions_angstrom": [[5.218, 5.362, 7.88], [1.36, 6.144, 11.451], [8.664, 3.564, 9.268], [4.324, 3.213, 5.991], [1.137, 1.319, 5.807], [6.629, 0.207, 6.009], [0.399, 10.289, 7.961], [4.559, 6.758, 7.321], [2.809, 2.9, 10.079], [1.871, 1.372, 12.052], [2.836, 3.386, 5.349], [2.194, 7.564, 6.537], [0.661, 8.228, 10.003], [7.838, 1.337, 8.126], [1.433, 2.965, 9.234], [9.573, 6.118, 9.926], [4.456, 1.588, 6.12], [8.998, 9.418, 9.498], [6.019, 7.109, 11.644], [0.299, 1.56, 11.54], [5.588, 5.659, 9.408], [4.372, 9.866, 9.308], [3.452, 0.336, 10.205], [5.797, 2.978, 11.55], [0.028, 6.51, 5.388], [10.075, 0.075, 11.737], [10.154, 7.907, 7.542], [0.07, 6.988, 10.915], [5.563, 3.87, 5.115], [4.366, 4.037, 7.414], [10.398, 2.023, 18.053], [4.326, 9.26, 6.168], [7.028, 4.199, 5.817], [9.668, 4.815, 8.978], [9.645, 7.151, 12.232], [3.38, 8.829, 8.533], [7.637, 2.713, 6.025], [5.468, 9.167, 10.235], [4.4, 2.132, 11.961], [1.472, 2.885, 6.085], [5.117, 4.504, 11.581], [7.631, 9.349, 11.728], [6.07, 8.736, 11.682], [0.607, 7.782, 6.219], [1.84, 6.27, 13.033], [0.201, 0.11, 6.34], [8.718, 10.2, 10.882], [7.543, 5.02, 11.271], [10.097, 2.763, 12.308], [6.582, 2.84, 12.931], [5.364, 9.372, 12.951], [1.792, 2.91, 7.677], [9.182, 0.542, 6.028], [6.132, 5.662, 10.94], [7.762, 2.231, 9.463], [9.522, 5.233, 7.438], [6.28, 2.658, 10.031], [0.482, 1.818, 9.913], [10.381, 8.952, 8.774], [7.81, 1.194, 6.525], [5.103, 0.162, 6.561], [3.623, 8.076, 7.107], [0.662, 4.355, 9.374], [8.183, 1.204, 10.63], [5.194, 0.178, 8.169], [0.514, 9.245, 5.504], [6.644, 5.122, 7.112], [0.252, 3.848, 5.612], [9.777, 5.136, 5.851], [3.133, 1.648, 11.064], [1.446, 1.862, 18.72], [8.309, 4.967, 5.129], [8.595, 5.559, 14.529], [5.361, 7.971, 21.992], [5.362, 5.252, 21.808], [1.864, 6.507, 23.39], [1.863, 5.253, 21.808], [7.308, 6.348, 19.689], [8.74, 4.63, 19.517], [5.359, 1.251, 23.381], [7.045, 9.187, 20.129], [3.609, -0.042, 23.746], [5.28, 8.978, 18.206], [7.11, 9.089, 22.278], [0.111, 3.844, 22.296], [1.858, 2.726, 21.999], [3.4, 8.061, 18.327], [7.108, 2.398, 23.816], [8.858, 1.251, 23.384], [8.861, 2.73, 22.003], [4.64, 1.242, 17.915], [3.436, 2.662, 18.672], [8.899, 8.643, 18.473], [7.11, 7.653, 23.812], [1.854, 0.003, 21.795], [8.865, 5.258, 21.814], [8.858, 0.004, 21.795], [1.863, 7.973, 21.992], [1.47, 7.213, 18.857], [0.108, 2.398, 23.817], [5.359, 0.0, 21.794], [7.006, 3.843, 20.176], [3.611, 3.841, 22.288], [1.915, 0.062, 19.719], [0.194, 4.649, 20.061], [5.548, 5.214, 19.633], [3.612, 7.655, 23.811], [1.98, 5.495, 19.7], [7.413, 5.698, 16.097], [4.16, 5.256, 16.738], [0.165, 9.651, 20.172], [4.987, 3.916, 18.094], [5.362, 6.505, 23.391], [3.357, 7.054, 16.608], [5.833, 6.219, 17.696], [10.394, 9.209, 15.742], [7.108, -0.043, 23.751], [3.614, 5.21, 23.763], [2.347, 4.52, 17.925], [7.643, 7.586, 16.41], [0.732, 5.357, 13.891], [3.612, 9.09, 22.274], [8.465, 4.9, 17.579], [9.888, 0.475, 17.974], [7.112, 5.21, 23.768], [3.895, 6.489, 19.511], [8.862, 7.976, 22.0], [3.511, 9.282, 20.103], [8.725, -0.135, 19.616], [5.361, 2.725, 21.996], [0.119, 5.211, 23.771], [1.858, 1.251, 23.383], [7.091, 0.973, 19.155], [5.295, 0.125, 19.53], [7.007, 7.852, 18.365], [0.081, 2.773, 16.642], [0.113, 9.092, 22.276], [0.106, -0.044, 23.751], [8.864, 6.508, 23.396], [0.19, 8.449, 17.527], [7.11, 3.844, 22.293], [3.584, 1.313, 20.14], [3.609, 2.399, 23.812], [0.116, 7.654, 23.81], [0.946, 4.688, 16.055], [4.417, 4.11, 13.758], [3.077, 4.075, 15.473], [0.166, 6.705, 16.508], [1.985, 9.536, 17.922], [3.344, 5.803, 13.208], [3.586, 4.044, 20.204], [5.624, 5.023, 15.314], [7.0, 0.487, 13.933], [9.179, 4.744, 12.603], [9.34, 2.68, 19.074], [6.906, 2.235, 17.148], [1.566, 7.763, 13.611], [10.031, 7.478, 14.476], [0.744, 0.792, 14.951], [3.461, 9.037, 14.532]]}, "run_times": ["melt and quench of 2 cells with the learned potential PET-MAD, 64 runs (160 atoms): 2,143 to 5,660 s each on 4 vCPUs (AMD EPYC, Intel Xeon).", "r²SCAN relaxation, 124 runs (160 atoms): 97 to 1,588 s each on 16 vCPUs (AMD EPYC, Intel Xeon).", "HSE06 single point, 4 runs (160 atoms): 531 to 1,010 s each on 16 vCPUs (AMD EPYC, Intel Xeon)."]}